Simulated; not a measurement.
{"formula": "Y2TeSe", "space_group": "R3m", "property": "optical response and colour of a metal", "method": {"name": "r²SCAN+rVV10", "program": "dft", "known_error": "In our tests on 21 metals, its reflectance near 633 nm missed the measured one by 4 percentage points in the median, but by 19 to 28 in copper, TiN and AuAl₂, and in an earlier test by 38 in VN."}, "notes": ["The spectrum is that of independent particles, without local fields or spin–orbit coupling. The free electrons' damping isn't calculated, but taken as 0.1 eV. The transitions between bands are smeared by 0.1 eV, and their lifetimes, which would smooth peaks and dips, are left out.", "A reflectance is a flat surface's at normal incidence, and the colour is that of its mirror reflection in daylight. They and ε are means over polarisations. The film is free-standing and has that mean ε, and the sunlight is AM1.5G. The sphere is far smaller than the wavelength, and a value for a range is a mean over photon energy. The dip is the lowest clear local minimum from 390 to 750 nm, and its place is only rough."], "caution": "Some of these results are doubtful; see the notes after them.", "structure": {"cell": {"a": 4.091, "c": 21.738}, "sites": [["Y", "3a", 0, 0, 0], ["Y", "3a", 0, 0, 0.1876], ["Te", "3a", 0, 0, 0.4261], ["Se", "3a", 0, 0, 0.5963]], "relaxed_in": "r²SCAN+rVV10", "starting_structure": "a calculated one from the Alexandria database"}, "values": {"unscreened_plasma_energy_of_free_electrons_eV": null, "polarisation_of_plasmon_and_onset": "none, as they are those of the mean ε", "lowest_plasmon_eV": null, "interband_onset_eV": null, "reflectance_percent": {"450 nm": 21, "550 nm": 35, "633 nm": 60, "650 nm": 61}, "permittivity_at_633_nm": {"ε1": -6.7, "ε2": 9.0}, "dip_in_reflectance": {"wavelength_nm": 470, "reflectance_percent": 20}, "interband_ε2": {"0.5 eV": 50, "0.75 eV": 50, "1 eV": 32, "1.25 eV": 21, "1.5 eV": 19, "2 eV": 7.7, "3 eV": 4.4, "5 eV": 6.7}, "plasmonic_quality_−ε1/ε2_at_633_nm": 0.75, "colour_CIELAB": {"L*": 68, "a*": 17, "b*": 26, "C*": 31}, "sunlight_absorbed_by_an_opaque_piece_percent": 51, "daylight_through_a_10_nm_film_percent": 60, "width_of_hyperbolic_range_eV": 0.0, "absorption_of_a_small_sphere_in_water_um2_per_um3": {"400 to 700 nm": 25, "700 to 1350 nm": 7.0}, "mean_interband_ε2_from_800_to_2500_nm": 34}, "ground_state": {"method": "r²SCAN+rVV10", "program": "dft", "energy_above_hull_meV_per_atom": 15, "magnetic_order": "none"}, "notes_on_the_results": {"notes": ["In this method it is a semimetal, whose few free carriers depend on how the Fermi level is smeared. Their plasma energy comes out about 1.0 eV (1.1 across c and 0.9 along c), which is too rough to count as a value, and the plasmon gets none either.", "Up to 8 eV, the mean ε₂ of the transitions between bands has local peaks of 57 at 0.6 eV and 8.4 at 6.6 eV. It is already over 1 at 0.3 eV, the lowest energy that is looked at, so no onset is given.", "At 633 nm, depending on the polarisation, it reflects 58% across c and 64% along c, a contrast of 6 points.", "Between 0.5 and 5 eV, a small sphere of it in water absorbs with its most prominent peak at 2.13 eV, where its cross-section for each volume is 40 μm² per μm³ and ε is −1.8 + 4.2i for the polarisation that absorbs most. The sphere's plasmon needs ε₁ near −3.5 and a small ε₂.", "From 0.82 eV to 1.65 eV, ε₁ is negative for one polarisation and positive for another, and that is the widest of several such stretches. But to count as hyperbolic it has to be larger in size than ε₂ in both, and no such range is 0.05 eV wide. Within that stretch it comes nearest at 1.28 eV, where ε is −6.1 + 20i across c and 8.7 + 22i along c.", "The remaining notes are on the crystal's structure and ground state.", "The crystal lies 15 meV per atom above another structure of this formula, one built by analogy with a form of Y₂CTe, in space group P6_3/mmc."]}, "run_times": {"this_property": ["r²SCAN+rVV10 single point with independent-particle optics (4 atoms, 578 k-points, 40 empty bands, k·p interpolation between the k-points): 37 min on 4 vCPUs (AMD EPYC)."]}}